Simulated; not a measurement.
{"material": "amorphous Ba₀.₈Zr₀.₂O₁.₂ on InGaAs₂", "family": "amorphous insulators on silicon, germanium and other cubic channels", "design": {"channel": "InGaAs2", "host": "Ba", "guest": "Zr", "share": 0.2, "nitrogen": 0}, "what": "one periodic stack of amorphous Ba₀.₈Zr₀.₂O₁.₂ and InGaAs₂(001), with two interfaces", "formula": "Ba44Ga24In24Zr11As40O78", "method": "A stack is periodic, with two abrupt interfaces on InGaAs₂(001), and has no native oxide, interlayer, hydrogen or fixed charge. Both of the channel's faces end in Ga and In. The insulator has just enough extra anions to take the electrons of the faces' cut bonds. The channel is an unstrained, ordered cell of eight atoms, and not a random alloy. The insulator was melted and quenched between the faces by the learned potential PET-MAD, with every mass set to 25 u, under restraints that keep the channel whole, its back bonds free of anions, the anions apart and the film unpolarised. Then r²SCAN relaxed it for up to about eight steps at one k-point, with the channel's inner planes held, and lined up the two sides by the potentials at their atoms. The insulator's edges are medians over 6 cells of the glass alone, which PET-MAD quenched and r²SCAN relaxed. They are from PBE0 with 1/ε∞ of exact exchange, in one snapshot of PET-MAD's zero-point and 300 K vibrations. The channel's edges are HSE06's at r²SCAN's lattice, with the valence edge raised as spin–orbit coupling raises r²SCAN's. The code is our DFT code, but for the channel's lattice and spin–orbit shift and the glass's ε∞, which are VASP's.", "check_against_measurements": {"summary": "This method failed its check, against internal photoemission from one group on 12 channels and photoemission from seven groups on silicon. Between channels, a change in the insulator's conduction edge over the channel's valence edge was 0.68 eV off (root mean square), where 0.5 was allowed and predicting no change gives 0.70. A change of insulator was 0.69 eV off for electrons, against 0.64, and 0.87 for holes, against 0.92. Without silica, both were about twice as far off as predicting no change. Against internal photoemission, the conduction edges of insulators other than silica lay 0.5 eV too low on silicon, on average, and 0.5 eV too high on germanium. Barriers for holes were 0.7 eV too high on average, and Al₂O₃'s and HfO₂'s on silicon 0.9 to 2.3 eV too high. Nine of the alloy channels weren't compared, SiGe among them. The channel's gap, which the barrier for electrons subtracts, is unchecked, as are the density, the permittivity and the bonds.", "properties": {}}, "caveats": ["The potential feels no long-range field, and it sets where the ions near the interface end up, and so the interface's dipole. Melting eight pairs again in r²SCAN moved their mean barriers by up to 0.7 eV, and the standard errors leave that out.", "A stack has a gap if r²SCAN gives it over 0.3 eV at its one k-point. The others are averaged in, and the mean is unsound if they are the majority.", "By our own rule, a cell is partly crystallised if its cations' strongest Bragg peak is over half a perfect crystal's. Glassy ones have 0.15 to 0.4 of it, and some lie between.", "The hybrid's gaps of these glasses can miss those of real films by about 2 eV either way. Silica's is 9.9 eV against a measured 8.9 (Afanas'ev and Stesmans, 2000)."], "this_stack": {"electron_barrier_ev": 1.761, "hole_barrier_ev": 1.924, "r2scan_gap_at_one_k_point_ev": 1.512}, "mean_of_all_stacks": {"electron_barrier_ev": 1.946, "hole_barrier_ev": 1.739, "percent_with_a_gap": 100.0}, "partly_crystallised": false, "strongest_bragg_peak_of_the_cations": 0.255, "mean_atom_of_the_channel_faces": {"bonds_to_insulator_anions": 2.0, "bonds_to_insulator_cations": 0.0, "bonds_along_the_face": 0.0, "share_with_under_four_bonds": 0.0}, "largest_force_left_ev_angstrom": 0.243, "quench_ps": 13.8, "structure_from_learned_potential": {"lattice_angstrom": [[11.782, 0.0, 0.0], [0.0, 11.782, 0.0], [0.0, 0.0, 37.606]], "sites_fractional": [["Ga", 0.043, 0.0467, 0.3931], ["In", 0.2668, 0.269, 0.3852], ["Ga", 0.9727, 0.5024, 0.3895], ["In", 0.2796, 0.7635, 0.3965], ["Ga", 0.4836, 0.9843, 0.3964], ["In", 0.7646, 0.2743, 0.3879], ["Ga", 0.4892, 0.4945, 0.3868], ["In", 0.698, 0.7189, 0.3936], ["As", 0.111, 0.3875, 0.3531], ["As", 0.3943, 0.1242, 0.3532], ["As", 0.1196, 0.8753, 0.3587], ["As", 0.383, 0.6314, 0.3512], ["As", 0.6117, 0.3729, 0.35], ["As", 0.8934, 0.1301, 0.3539], ["As", 0.6075, 0.8758, 0.3543], ["As", 0.87, 0.6372, 0.3528], ["Ga", 0.0028, 0.2534, 0.313], ["In", 0.2497, 0.9985, 0.3152], ["Ga", 0.0002, 0.7556, 0.3152], ["In", 0.2499, 0.5039, 0.3128], ["Ga", 0.5004, 0.247, 0.312], ["In", 0.7524, 0.9994, 0.315], ["Ga", 0.5006, 0.7521, 0.3123], ["In", 0.7508, 0.5021, 0.3126], ["As", 0.1151, 0.125, 0.2741], ["As", 0.385, 0.375, 0.2741], ["As", 0.1151, 0.625, 0.2741], ["As", 0.385, 0.875, 0.2741], ["As", 0.6151, 0.125, 0.2741], ["As", 0.885, 0.375, 0.2741], ["As", 0.6151, 0.625, 0.2741], ["As", 0.885, 0.875, 0.2741], ["Ga", 0.0, 0.0, 0.235], ["In", 0.25, 0.25, 0.235], ["Ga", 0.0, 0.5, 0.235], ["In", 0.25, 0.75, 0.235], ["Ga", 0.5, 0.0, 0.235], ["In", 0.75, 0.25, 0.235], ["Ga", 0.5, 0.5, 0.235], ["In", 0.75, 0.75, 0.235], ["As", 0.1151, 0.375, 0.1958], ["As", 0.385, 0.125, 0.1958], ["As", 0.1151, 0.875, 0.1958], ["As", 0.385, 0.625, 0.1958], ["As", 0.6151, 0.375, 0.1958], ["As", 0.885, 0.125, 0.1958], ["As", 0.6151, 0.875, 0.1958], ["As", 0.885, 0.625, 0.1958], ["Ga", 0.0, 0.25, 0.1566], ["In", 0.25, 0.0, 0.1566], ["Ga", 0.0, 0.75, 0.1566], ["In", 0.25, 0.5, 0.1566], ["Ga", 0.5, 0.25, 0.1566], ["In", 0.75, 0.0, 0.1566], ["Ga", 0.5, 0.75, 0.1566], ["In", 0.75, 0.5, 0.1566], ["As", 0.1151, 0.125, 0.1175], ["As", 0.385, 0.375, 0.1175], ["As", 0.1151, 0.625, 0.1175], ["As", 0.385, 0.875, 0.1175], ["As", 0.6151, 0.125, 0.1175], ["As", 0.885, 0.375, 0.1175], ["As", 0.6151, 0.625, 0.1175], ["As", 0.885, 0.875, 0.1175], ["Ga", 0.0043, 0.9974, 0.0777], ["In", 0.2458, 0.2532, 0.0762], ["Ga", 0.0062, 0.4908, 0.0787], ["In", 0.25, 0.75, 0.0774], ["Ga", 0.4943, 0.0047, 0.0783], ["In", 0.7472, 0.2544, 0.0758], ["Ga", 0.5034, 0.4946, 0.0772], ["In", 0.7452, 0.7543, 0.0785], ["As", 0.1102, 0.373, 0.0324], ["As", 0.3832, 0.1296, 0.0366], ["As", 0.1294, 0.8853, 0.0359], ["As", 0.3744, 0.6079, 0.0397], ["As", 0.6219, 0.3822, 0.0323], ["As", 0.8859, 0.1214, 0.0385], ["As", 0.6018, 0.8786, 0.0392], ["As", 0.8843, 0.6156, 0.0446], ["Ga", 0.0012, 0.2251, 0.9944], ["In", 0.2427, 0.035, 0.9905], ["Ga", 0.993, 0.751, 0.0107], ["In", 0.2723, 0.4716, 0.9925], ["Ga", 0.4892, 0.2606, 0.9958], ["In", 0.7651, 0.9774, 0.003], ["Ga", 0.4918, 0.7339, 0.0049], ["In", 0.7323, 0.5551, 0.9973], ["O", 0.2383, 0.539, 0.9413], ["Ba", 0.921, 0.1337, 0.5512], ["O", 0.1519, 0.1527, 0.4115], ["O", 0.756, 0.2435, 0.8557], ["O", 0.4485, 0.2336, 0.6541], ["O", 0.1168, 0.1453, 0.9728], ["Zr", 0.8554, 0.7973, 0.9436], ["O", 0.5687, 0.7675, 0.8036], ["Zr", 0.6436, 0.7901, 0.8529], ["O", 0.3245, 0.488, 0.6575], ["O", 0.2013, 0.6717, 0.8752], ["O", 0.806, 0.0193, 0.5128], ["Ba", 0.1857, 0.922, 0.7313], ["O", 0.6331, 0.8076, 0.5926], ["Ba", 0.3669, 0.5593, 0.5639], ["O", 0.3928, 0.3608, 0.9715], ["O", 0.5438, 0.485, 0.5993], ["Ba", 0.6862, 0.9827, 0.639], ["O", 0.4699, 0.4875, 0.7828], ["Ba", 0.2908, 0.304, 0.5259], ["Ba", 0.7699, 0.3152, 0.6431], ["Zr", 0.1608, 0.0899, 0.4665], ["O", 0.2893, 0.007, 0.9374], ["Ba", 0.9126, 0.2729, 0.4657], ["O", 0.1969, 0.4659, 0.7352], ["Ba", 0.5512, 0.2644, 0.7264], ["O", 0.3307, 0.7486, 0.5987], ["Ba", 0.59, 0.9493, 0.7653], ["Ba", 0.4693, 0.5827, 0.9296], ["Ba", 0.0498, 0.0771, 0.9107], ["O", 0.1836, 0.9372, 0.4871], ["Ba", 0.1212, 0.6118, 0.7755], ["Ba", 0.9801, 0.5247, 0.548], ["O", 0.4611, 0.7502, 0.5309], ["O", 0.1787, 0.4826, 0.8258], ["Ba", 0.9928, 0.744, 0.8634], ["O", 0.0172, 0.7011, 0.9651], ["Zr", 0.6506, 0.1294, 0.8357], ["O", 0.0124, 0.5714, 0.4316], ["O", 0.0049, 0.9725, 0.7661], ["O", 0.6007, 0.6524, 0.9805], ["Ba", 0.8204, 0.8446, 0.5492], ["O", 0.374, 0.967, 0.5547], ["O", 0.809, 0.4759, 0.5957], ["Zr", 0.45, 0.3959, 0.6364], ["O", 0.9321, 0.5206, 0.7765], ["O", 0.967, 0.7184, 0.5187], ["Ba", 0.4178, 0.5584, 0.7214], ["O", 0.0005, 0.0146, 0.439], ["O", 0.7602, 0.7525, 0.8971], ["Ba", 0.7396, 0.6259, 0.7827], ["O", 0.8139, 0.7847, 0.8238], ["O", 0.1914, 0.4894, 0.5216], ["Ba", 0.2385, 0.6947, 0.6603], ["Ba", 0.6636, 0.3919, 0.5508], ["O", 0.2085, 0.0687, 0.6631], ["O", 0.7685, 0.0505, 0.7927], ["Ba", 0.4704, 0.624, 0.4752], ["O", 0.0584, 0.7423, 0.7131], ["O", 0.6267, 0.9602, 0.8456], ["O", 0.3814, 0.4573, 0.8743], ["Ba", 0.2852, 0.3203, 0.7875], ["O", 0.9154, 0.274, 0.6897], ["Ba", 0.5229, 0.9475, 0.9418], ["O", 0.3577, 0.3349, 0.5896], ["Ba", 0.7179, 0.2471, 0.9275], ["O", 0.319, 0.1496, 0.4724], ["O", 0.6361, 0.0647, 0.7068], ["O", 0.5682, 0.1828, 0.7935], ["O", 0.3441, 0.7838, 0.7073], ["Zr", 0.8738, 0.9238, 0.7982], ["O", 0.2518, 0.9635, 0.7957], ["Ba", 0.8032, 0.5571, 0.4582], ["O", 0.2643, 0.6838, 0.445], ["O", 0.9806, 0.8689, 0.9176], ["Zr", 0.8959, 0.7855, 0.7083], ["Ba", 0.0069, 0.0458, 0.6393], ["Ba", 0.3383, 0.1196, 0.6048], ["Ba", 0.3831, 0.9787, 0.8528], ["Ba", 0.0344, 0.7868, 0.4584], ["O", 0.7263, 0.2206, 0.4382], ["O", 0.9151, 0.2749, 0.9574], ["O", 0.7483, 0.9421, 0.9487], ["O", 0.0892, 0.1932, 0.5005], ["O", 0.5496, 0.0384, 0.4363], ["O", 0.1156, 0.3733, 0.8925], ["Ba", 0.3487, 0.2318, 0.9157], ["Ba", 0.7626, 0.9931, 0.449], ["O", 0.8267, 0.6462, 0.6904], ["O", 0.1968, 0.089, 0.86], ["O", 0.4851, 0.4309, 0.5031], ["O", 0.5676, 0.4454, 0.6759], ["O", 0.5925, 0.5805, 0.4148], ["Ba", 0.5124, 0.2544, 0.4503], ["Ba", 0.5637, 0.3908, 0.8429], ["O", 0.0105, 0.9578, 0.5779], ["O", 0.8625, 0.8305, 0.9976], ["O", 0.7696, 0.7662, 0.441], ["O", 0.8116, 0.6062, 0.9484], ["Ba", 0.2075, 0.7703, 0.9397], ["O", 0.4094, 0.7817, 0.9667], ["Ba", 0.9656, 0.4695, 0.7134], ["O", 0.3829, 0.3982, 0.4109], ["Ba", 0.4149, 0.019, 0.686], ["O", 0.5144, 0.163, 0.8695], ["O", 0.4745, 0.963, 0.6234], ["O", 0.8416, 0.4179, 0.5086], ["Ba", 0.2225, 0.2855, 0.6889], ["O", 0.9868, 0.9632, 0.838], ["O", 0.5365, 0.1719, 0.9586], ["Ba", 0.0054, 0.4772, 0.9455], ["Ba", 0.6855, 0.6108, 0.6325], ["Zr", 0.2168, 0.4986, 0.8784], ["O", 0.8812, 0.9199, 0.6767], ["Zr", 0.7555, 0.5716, 0.8962], ["Ba", 0.4058, 0.6467, 0.8266], ["Zr", 0.118, 0.0524, 0.814], ["O", 0.3529, 0.2067, 0.7303], ["O", 0.0943, 0.2063, 0.7956], ["O", 0.3758, 0.8931, 0.4157], ["Ba", 0.1967, 0.4921, 0.4542], ["Ba", 0.9756, 0.3651, 0.834], ["Ba", 0.8524, 0.1041, 0.7265], ["Zr", 0.4623, 0.8443, 0.5812], ["O", 0.8089, 0.139, 0.6106], ["Ba", 0.4094, 0.9377, 0.4862], ["O", 0.6565, 0.6017, 0.8506], ["O", 0.9052, 0.5306, 0.8788], ["Ba", 0.168, 0.8512, 0.5503], ["O", 0.6508, 0.4464, 0.9098], ["O", 0.8069, 0.8326, 0.7519], ["O", 0.8705, 0.4004, 0.409], ["O", 0.4949, 0.7804, 0.8791]]}, "structure_after_r2scan": {"lattice_angstrom": [[11.782, 0.0, 0.0], [0.0, 11.782, 0.0], [0.0, 0.0, 37.606]], "sites_fractional": [["Ga", 0.0447, 0.0459, 0.3938], ["In", 0.2676, 0.2674, 0.3862], ["Ga", 0.9702, 0.5016, 0.3896], ["In", 0.278, 0.7637, 0.3975], ["Ga", 0.4812, 0.982, 0.3976], ["In", 0.7624, 0.269, 0.388], ["Ga", 0.4876, 0.4927, 0.3881], ["In", 0.6963, 0.7162, 0.3952], ["As", 0.1107, 0.3852, 0.3538], ["As", 0.3951, 0.1242, 0.3536], ["As", 0.1185, 0.8747, 0.3588], ["As", 0.3826, 0.6308, 0.352], ["As", 0.6097, 0.3713, 0.3507], ["As", 0.8949, 0.1284, 0.3538], ["As", 0.6051, 0.8726, 0.3552], ["As", 0.8697, 0.639, 0.3533], ["Ga", 0.0027, 0.2533, 0.3131], ["In", 0.25, 0.9981, 0.3157], ["Ga", 0.9997, 0.7551, 0.3151], ["In", 0.2494, 0.5031, 0.3134], ["Ga", 0.4993, 0.2469, 0.312], ["In", 0.751, 0.9973, 0.3158], ["Ga", 0.4996, 0.7504, 0.3127], ["In", 0.7506, 0.5015, 0.3134], ["As", 0.1151, 0.125, 0.2741], ["As", 0.385, 0.375, 0.2741], ["As", 0.1151, 0.625, 0.2741], ["As", 0.385, 0.875, 0.2741], ["As", 0.6151, 0.125, 0.2741], ["As", 0.885, 0.375, 0.2741], ["As", 0.6151, 0.625, 0.2741], ["As", 0.885, 0.875, 0.2741], ["Ga", 0.0, 0.0, 0.235], ["In", 0.25, 0.25, 0.235], ["Ga", 0.0, 0.5, 0.235], ["In", 0.25, 0.75, 0.235], ["Ga", 0.5, 0.0, 0.235], ["In", 0.75, 0.25, 0.235], ["Ga", 0.5, 0.5, 0.235], ["In", 0.75, 0.75, 0.235], ["As", 0.1151, 0.375, 0.1958], ["As", 0.385, 0.125, 0.1958], ["As", 0.1151, 0.875, 0.1958], ["As", 0.385, 0.625, 0.1958], ["As", 0.6151, 0.375, 0.1958], ["As", 0.885, 0.125, 0.1958], ["As", 0.6151, 0.875, 0.1958], ["As", 0.885, 0.625, 0.1958], ["Ga", 0.0, 0.25, 0.1566], ["In", 0.25, 0.0, 0.1566], ["Ga", 0.0, 0.75, 0.1566], ["In", 0.25, 0.5, 0.1566], ["Ga", 0.5, 0.25, 0.1566], ["In", 0.75, 0.0, 0.1566], ["Ga", 0.5, 0.75, 0.1566], ["In", 0.75, 0.5, 0.1566], ["As", 0.1151, 0.125, 0.1175], ["As", 0.385, 0.375, 0.1175], ["As", 0.1151, 0.625, 0.1175], ["As", 0.385, 0.875, 0.1175], ["As", 0.6151, 0.125, 0.1175], ["As", 0.885, 0.375, 0.1175], ["As", 0.6151, 0.625, 0.1175], ["As", 0.885, 0.875, 0.1175], ["Ga", 0.0036, 0.9978, 0.0776], ["In", 0.2483, 0.2511, 0.0765], ["Ga", 0.0073, 0.4901, 0.0791], ["In", 0.2503, 0.7502, 0.0775], ["Ga", 0.4951, 0.004, 0.078], ["In", 0.7476, 0.2532, 0.076], ["Ga", 0.5038, 0.4953, 0.0768], ["In", 0.7459, 0.7538, 0.0783], ["As", 0.1083, 0.3688, 0.0345], ["As", 0.387, 0.1306, 0.0369], ["As", 0.1317, 0.8885, 0.0366], ["As", 0.3726, 0.6076, 0.04], ["As", 0.627, 0.3845, 0.0333], ["As", 0.8834, 0.1197, 0.0389], ["As", 0.6025, 0.8766, 0.0393], ["As", 0.8889, 0.6171, 0.0454], ["Ga", 0.9954, 0.2285, 0.9952], ["In", 0.2386, 0.0429, 0.9918], ["Ga", 0.9963, 0.7533, 0.0114], ["In", 0.2676, 0.4653, 0.9945], ["Ga", 0.4972, 0.2622, 0.9967], ["In", 0.7642, 0.9751, 0.0027], ["Ga", 0.4952, 0.7312, 0.0049], ["In", 0.7451, 0.5538, 0.997], ["O", 0.2406, 0.5322, 0.9438], ["Ba", 0.9254, 0.1216, 0.5472], ["O", 0.1516, 0.1539, 0.4128], ["O", 0.7779, 0.2668, 0.8487], ["O", 0.4808, 0.2107, 0.6465], ["O", 0.1091, 0.1476, 0.9736], ["Zr", 0.8668, 0.8011, 0.9432], ["O", 0.587, 0.7824, 0.8026], ["Zr", 0.6687, 0.8029, 0.8511], ["O", 0.3313, 0.467, 0.6557], ["O", 0.2129, 0.667, 0.8786], ["O", 0.8059, 0.9976, 0.5132], ["Ba", 0.1918, 0.9075, 0.7265], ["O", 0.6338, 0.8027, 0.595], ["Ba", 0.3659, 0.5497, 0.5671], ["O", 0.3969, 0.3611, 0.9737], ["O", 0.5493, 0.4711, 0.5983], ["Ba", 0.6813, 0.993, 0.638], ["O", 0.4915, 0.4873, 0.785], ["Ba", 0.3017, 0.2953, 0.525], ["Ba", 0.7835, 0.3157, 0.6412], ["Zr", 0.1668, 0.0816, 0.4667], ["O", 0.2896, 0.0144, 0.9399], ["Ba", 0.9295, 0.2712, 0.4612], ["O", 0.1896, 0.4663, 0.7317], ["Ba", 0.5818, 0.2782, 0.7295], ["O", 0.332, 0.7361, 0.6024], ["Ba", 0.6192, 0.9572, 0.7613], ["Ba", 0.474, 0.5517, 0.936], ["Ba", 0.0828, 0.069, 0.907], ["O", 0.186, 0.9306, 0.4887], ["Ba", 0.1381, 0.6186, 0.7709], ["Ba", 0.9884, 0.5121, 0.5466], ["O", 0.4585, 0.7336, 0.5342], ["O", 0.2, 0.4919, 0.8238], ["Ba", 0.0064, 0.7449, 0.8625], ["O", 0.0214, 0.7024, 0.966], ["Zr", 0.6842, 0.1394, 0.8313], ["O", 0.0081, 0.5597, 0.4335], ["O", 0.0223, 0.969, 0.7677], ["O", 0.6027, 0.6391, 0.9846], ["Ba", 0.8243, 0.8309, 0.5514], ["O", 0.3838, 0.9568, 0.5563], ["O", 0.8199, 0.4772, 0.5951], ["Zr", 0.4607, 0.3772, 0.6347], ["O", 0.9387, 0.5272, 0.7756], ["O", 0.9845, 0.7133, 0.5228], ["Ba", 0.4214, 0.5315, 0.7211], ["O", 0.0044, 0.0107, 0.4397], ["O", 0.7784, 0.7583, 0.8956], ["Ba", 0.7488, 0.6351, 0.7806], ["O", 0.8375, 0.7862, 0.8215], ["O", 0.2064, 0.4832, 0.5201], ["Ba", 0.2331, 0.6686, 0.6625], ["Ba", 0.6705, 0.3837, 0.5491], ["O", 0.2117, 0.0688, 0.6696], ["O", 0.7986, 0.0786, 0.7877], ["Ba", 0.4622, 0.6095, 0.4781], ["O", 0.0477, 0.7352, 0.709], ["O", 0.6967, 0.9689, 0.8395], ["O", 0.3921, 0.4443, 0.8773], ["Ba", 0.2941, 0.3242, 0.7858], ["O", 0.9345, 0.2842, 0.6881], ["Ba", 0.5255, 0.9431, 0.9377], ["O", 0.3578, 0.3194, 0.5901], ["Ba", 0.7274, 0.2427, 0.9243], ["O", 0.3248, 0.1395, 0.4729], ["O", 0.6556, 0.0816, 0.7063], ["O", 0.5697, 0.166, 0.7935], ["O", 0.3167, 0.7246, 0.7177], ["Zr", 0.886, 0.9374, 0.8], ["O", 0.2712, 0.9824, 0.7858], ["Ba", 0.7919, 0.5427, 0.4575], ["O", 0.2598, 0.683, 0.4458], ["O", 0.9942, 0.8708, 0.9177], ["Zr", 0.8897, 0.7913, 0.707], ["Ba", 0.0118, 0.0424, 0.6371], ["Ba", 0.3373, 0.1032, 0.6044], ["Ba", 0.421, 0.0018, 0.8381], ["Ba", 0.0321, 0.78, 0.4594], ["O", 0.7341, 0.2169, 0.4394], ["O", 0.908, 0.2932, 0.9613], ["O", 0.7531, 0.9407, 0.9486], ["O", 0.096, 0.1873, 0.5003], ["O", 0.5526, 0.0311, 0.4372], ["O", 0.1197, 0.3767, 0.8892], ["Ba", 0.3747, 0.2271, 0.9144], ["Ba", 0.7651, 0.9859, 0.449], ["O", 0.8059, 0.6543, 0.6946], ["O", 0.2293, 0.0852, 0.8547], ["O", 0.4991, 0.4145, 0.5035], ["O", 0.5788, 0.4292, 0.6735], ["O", 0.5887, 0.5783, 0.4167], ["Ba", 0.518, 0.2477, 0.4499], ["Ba", 0.5779, 0.3944, 0.8433], ["O", 0.0152, 0.9522, 0.5772], ["O", 0.8672, 0.8328, 0.9981], ["O", 0.772, 0.7568, 0.4426], ["O", 0.8135, 0.6135, 0.9481], ["Ba", 0.2164, 0.7654, 0.941], ["O", 0.4215, 0.7751, 0.9647], ["Ba", 0.9626, 0.4842, 0.7121], ["O", 0.3814, 0.3961, 0.4123], ["Ba", 0.4237, 0.0583, 0.6886], ["O", 0.5584, 0.1622, 0.8705], ["O", 0.4678, 0.9483, 0.6278], ["O", 0.8508, 0.4064, 0.5073], ["Ba", 0.2086, 0.2968, 0.6881], ["O", 0.0049, 0.9728, 0.8383], ["O", 0.5464, 0.1794, 0.9586], ["Ba", 0.0112, 0.4786, 0.942], ["Ba", 0.6842, 0.6065, 0.6314], ["Zr", 0.2293, 0.4961, 0.8766], ["O", 0.8792, 0.9232, 0.6744], ["Zr", 0.7611, 0.5781, 0.8957], ["Ba", 0.4317, 0.6539, 0.8262], ["Zr", 0.1362, 0.0545, 0.8099], ["O", 0.377, 0.2589, 0.7255], ["O", 0.1072, 0.2092, 0.7943], ["O", 0.3678, 0.8979, 0.4167], ["Ba", 0.1968, 0.4877, 0.453], ["Ba", 0.9816, 0.3722, 0.8308], ["Ba", 0.8793, 0.1079, 0.7236], ["Zr", 0.4625, 0.8333, 0.5844], ["O", 0.8244, 0.1383, 0.609], ["Ba", 0.4121, 0.928, 0.4877], ["O", 0.658, 0.6146, 0.8518], ["O", 0.9092, 0.5363, 0.8779], ["Ba", 0.1664, 0.8339, 0.5501], ["O", 0.6613, 0.4474, 0.9098], ["O", 0.8163, 0.8515, 0.7518], ["O", 0.8644, 0.4003, 0.4069], ["O", 0.5189, 0.8283, 0.8749]]}, "definitions": "The barrier for holes is the channel's valence edge less the insulator's, and that for electrons is the insulator's conduction edge less the channel's. By our own rule, the glass's valence edge passes over one filled level for every 20 anions, which in oxides usually puts it 0.2 to 0.7 eV under the highest, and with nitrogen can put it further. Its conduction edge passes over up to as many empty levels that are spread over fewer than ten atoms.", "run_times": ["r²SCAN and HSE06 on the channel's crystal in our DFT code (8 atoms): 279 s on 16 vCPUs (AMD EPYC).", "melt, quench and vibrations of the glass with PET-MAD, 6 runs (88 atoms): 732 to 1,873 s each on 4 vCPUs (AMD EPYC, Intel Xeon).", "r²SCAN relaxation of the glass in our DFT code, 6 runs (88 atoms): 224 to 3,549 s each on 16 vCPUs (AMD EPYC, Intel Xeon).", "levels of the glass in our DFT code, once with HSE06 and twice with dielectric-dependent PBE0, 6 runs (88 atoms): 292 to 3,812 s each on 16 vCPUs (AMD EPYC, Intel Xeon).", "melt and quench of the insulator on the channel with PET-MAD, 10 runs (221 atoms): 909 to 2,658 s each on 16 vCPUs (AMD EPYC).", "r²SCAN relaxation of the stack in our DFT code, 10 runs (221 atoms): 402 to 1,176 s each on 16 vCPUs (Intel Xeon)."]}